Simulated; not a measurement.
{"formula": "YPd2Au6", "space_group": "C2/m", "property": "electric field gradients and quadrupole couplings", "method": {"name": "r²SCAN", "program": "our DFT code", "known_error": "These runs use's own PAW data, which differ from the ground state's."}, "notes": ["The gradients are for atoms at rest. Vzz is the tensor's principal value of largest size. A coupling is the size of eQVzz/h, for the isotope's tabulated quadrupole moment Q (Stone, IAEA, INDC(NDS)-0833, 2021). A site's number counts its element's sites in the structure's order.", "Spin–orbit coupling is left out, which can move the gradients at and beside Au. In our tests it moved some heavy elements' by next to nothing, and Bi's in Bi₂Se₃ by over half."], "caution": "Some of these results are doubtful; see the notes after them.", "structure": {"cell": {"a": 12.499, "b": 4.079, "c": 6.628, "beta": 108.65}, "sites": [["Y", "2a", 0, 0, 0], ["Pd", "4i", 0.4481, 0, 0.6692], ["Au", "4i", 0.1089, 0, 0.661], ["Au", "4i", 0.2256, 0, 0.3402], ["Au", "4i", 0.3301, 0, 0.9903]], "relaxed_in": "r²SCAN", "starting_structure": "a calculated one from the Alexandria database"}, "values": {"sites": {"Y": {"Vzz_1e21_V_per_m2": 0.97, "asymmetry": 0.71}, "Pd": {"Vzz_1e21_V_per_m2": -4.05, "asymmetry": 0.36, "isotope": "105Pd", "quadrupole_coupling_size_MHz": 64.7, "highest_NQR_line_MHz": 18.9}, "Au1": {"Vzz_1e21_V_per_m2": 6.88, "asymmetry": 0.2, "Vzz_axis": "along its bonds to Au and Y", "isotope": "197Au", "quadrupole_coupling_size_MHz": 91.1, "highest_NQR_line_MHz": 45.8}, "Au2": {"Vzz_1e21_V_per_m2": 5.49, "asymmetry": 0.43, "Vzz_axis": "along its bonds to Pd and Y", "isotope": "197Au", "quadrupole_coupling_size_MHz": 72.6, "highest_NQR_line_MHz": 37.4}, "Au3": {"Vzz_1e21_V_per_m2": -13.7, "asymmetry": 0.24, "Vzz_axis": "at 85° to its shortest bond (to Au)", "isotope": "197Au", "quadrupole_coupling_size_MHz": 182, "highest_NQR_line_MHz": 91.8}}}, "ground_state": {"method": "r²SCAN", "program": "our DFT code", "energy_above_hull_meV_per_atom": 22, "magnetic_order": "none"}, "notes_on_the_results": {"notes": ["By Löwdin's projections in our DFT code, Au1's d orbitals hold 9.73 electrons, and dxy + dx²−y² − (dxz + dyz)/2 − dz² is +0.03, with z along the axis of Vzz; Au2's d orbitals hold 9.73 electrons, and dxy + dx²−y² − (dxz + dyz)/2 − dz² is +0.03, with z along the axis of Vzz; Au3's d orbitals hold 9.71 electrons, and dxy + dx²−y² − (dxz + dyz)/2 − dz² is −0.03, with z along the axis of Vzz. These counts move charge from anions to cations, so they compare only between sites with like neighbours, and to about 0.03 electron. A positive imbalance makes Vzz more positive, but uneven p orbitals, which aren't counted, often outweigh it.", "The gradient at Pd is what is left of large parts that cancel. In our repeats of gradients over 0.3 × 10²¹ V/m² that passed our other checks, our DFT code's and VASP's sizes differed by over a quarter at 3 of 36 sites of Pd.", "The gradient at Au1, Au2 and Au3 is less sure than the known error says. Those of linear gold(I) were 11 to 38% too small, and those of square-planar gold(III) up to 1.9 mm/s off, most of all where the measured one is near zero.", "At Y and Pd, a coarser mesh of k-points may change the gradient by up to a quarter, or by 0.04 × 10²¹ V/m² where it is small."]}, "run_times": {"this_property": ["Our DFT code, r²SCAN single point with electric field gradients (9 atoms, 2,640 k-points): 67 s on 16 vCPUs (Intel Xeon).", "Our DFT code, r²SCAN single point with electric field gradients on a coarser k-mesh as a check (9 atoms, 1,250 k-points): 3.3 min on 4 vCPUs (Intel Xeon).", "Our DFT code, r²SCAN single point (9 atoms, 576 k-points): 18 s on 16 vCPUs (AMD EPYC).", "Together these used 36 vCPU-minutes."]}}